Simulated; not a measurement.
{"formula": "C8H16Cl3N4S2Sb", "space_group": "P-1", "property": "Bader charges", "method": {"name": "r²SCAN+rVV10, with Bader's analysis of the density", "program": "our DFT code", "known_error": "In our tests on over 100 crystals, our DFT code's and VASP's mean charges of an element differed by 0.01 e in the median, and by about 0.3 e at most, in perchlorates, where our DFT code's match a calculation with all the electrons."}, "notes": ["Sites are numbered by element in the order of the structure's list, and are given only where an element's atoms differ by 0.05 e or more.", "A Bader charge is not an oxidation state: in a salt it's usually smaller, and in an alloy it also counts how the atoms share the space.", "Our own script averages the atoms' charges, and gives any maximum of the density on a bond between two like atoms of a non-metal or metalloid to those atoms.", "The values leave out spin–orbit coupling.", "The remaining notes are on the crystal's structure and ground state.", "In a crystal of molecules, the gap in r²SCAN+rVV10 was typically 35 to 45% narrower than by G₀W₀ in our tests."], "values": {"mean_charges_e": {"N": -1.3, "H": 0.16, "Sb": 1.47, "C": 0.47, "S": -0.22, "Cl": -0.69}, "charges_of_unlike_sites_e": {"H1": 0.05, "H2": 0.49, "H3": 0.06, "H4": 0.04, "H5": 0.49, "H6": 0.03, "H7": 0.05, "H8": 0.04, "H9": 0.04, "H10": 0.07, "H11": 0.03, "H12": 0.04, "H13": 0.49, "H14": 0.05, "H15": 0.05, "H16": 0.49, "C1": 0.35, "C2": 0.02, "C3": 1.15, "C4": 0.36, "C5": 1.12, "C6": 0.35, "C7": 0.02, "C8": 0.35, "Cl1": -0.66, "Cl2": -0.68, "Cl3": -0.73}, "mean_basin_volumes_Å3": {"N": 13.5, "H": 5.9, "Sb": 22.9, "C": 7.6, "S": 27.7, "Cl": 33.2}}, "structure": {"cell": {"a": 7.4, "b": 10.224, "c": 11.839, "alpha": 72.31, "beta": 84.71, "gamma": 73.73}, "sites": [["N", "2i", 0.04, 0.1881, 0.4709], ["N", "2i", 0.2359, 0.2815, 0.964], ["N", "2i", 0.3457, 0.1915, 0.4885], ["N", "2i", 0.4435, 0.2325, 0.8159], ["H", "2i", 0.0569, 0.5919, 0.6077], ["H", "2i", 0.0665, 0.8571, 0.4929], ["H", "2i", 0.0952, 0.703, 0.6886], ["H", "2i", 0.1411, 0.5001, 0.8786], ["H", "2i", 0.1328, 0.2514, 0.0209], ["H", "2i", 0.1667, 0.4187, 0.2277], ["H", "2i", 0.2375, 0.2294, 0.2613], ["H", "2i", 0.234, 0.4545, 0.0214], ["H", "2i", 0.3015, 0.411, 0.4092], ["H", "2i", 0.3783, 0.6385, 0.2546], ["H", "2i", 0.3822, 0.4422, 0.7058], ["H", "2i", 0.451, 0.5446, 0.8553], ["H", "2i", 0.4657, 0.1491, 0.5379], ["H", "2i", 0.4764, 0.2987, 0.3421], ["H", "2i", 0.4446, 0.6278, 0.0507], ["H", "2i", 0.4872, 0.8387, 0.2285], ["Sb", "2i", 0.0149, 0.0602, 0.8029], ["C", "2i", 0.0051, 0.3111, 0.3659], ["C", "2i", 0.1892, 0.3187, 0.2989], ["C", "2i", 0.2024, 0.1359, 0.526], ["C", "2i", 0.2534, 0.426, 0.9386], ["C", "2i", 0.3249, 0.1947, 0.9017], ["C", "2i", 0.3366, 0.3127, 0.383], ["C", "2i", 0.4453, 0.4338, 0.8836], ["C", "2i", 0.4773, 0.3733, 0.7788], ["S", "2i", 0.2386, 0.9829, 0.6482], ["S", "2i", 0.2922, 0.0241, 0.9373], ["Cl", "2i", 0.0075, 0.3208, 0.7041], ["Cl", "2i", 0.135, 0.778, 0.8939], ["Cl", "2i", 0.2814, 0.9181, 0.3543]], "relaxed_in": "r²SCAN+rVV10", "starting_structure": "a measured one from the Crystallography Open Database"}, "ground_state": {"method": "r²SCAN+rVV10", "program": "our DFT code", "energy_above_hull_meV_per_atom": 176, "magnetic_order": "none"}, "notes_on_the_results": {"notes": ["The basins leave out 5% of the cell, where the density is under 0.001 electrons per bohr³."]}, "run_times": {"this_property": ["Our DFT code, r²SCAN+rVV10 single point with Bader charges (68 atoms, 60 k-points): 1.9 min on 16 vCPUs (Intel Xeon)."]}}